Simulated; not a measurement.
{"formula": "Yb2CdS4", "space_group": "Fd-3m", "property": "a calculation that gave no result", "of": {"calculation": "relaxation and ground state"}, "method": {"name": "r²SCAN+rVV10", "program": "dft"}, "structure": {"origin_choice": 2, "cell": {"a": 11.348}, "sites": [["Yb", "16c", 0, 0, 0], ["Cd", "8b", 0.375, 0.375, 0.375], ["S", "32e", 0.2451, 0.2451, 0.2451]], "relaxed_in": null, "starting_structure": "a calculated one from the Materials Project"}, "notes_on_the_results": {"notes": ["The electrons settled in another state when the bands were calculated."]}, "run_times": {"relaxation_and_ground_state": ["r²SCAN+rVV10 single point, 9 runs (14 atoms): from 13 s (5×5×5 k-mesh, light settings) to 5.4 min (4×4×4 k-mesh, spin-polarised, light settings) on 4 vCPUs (AMD EPYC), summing to 12 min.", "r²SCAN+rVV10 single point, 12 runs (spin-polarised): from 42 s to 7.3 min (both of those: 14 atoms, 7×7×7 k-mesh) on 16 vCPUs, summing to 20 min.", "r²SCAN+rVV10 relaxation, 5 runs (14 atoms, 5×5×5 k-mesh, spin-polarised): from 85 s (4 steps) to 13 min (6 steps) on 16 vCPUs, summing to 30 min.", "r²SCAN+rVV10 relaxation (14 atoms, 300 k-points, spin-polarised, 6 steps): 8.3 min on 32 vCPUs (AMD EPYC).", "r²SCAN+rVV10 single point with band energies, 4 runs (14 atoms, 7×7×7 k-mesh, bands at 153 k-points, spin-polarised): 2.4 to 11 min each on 16 vCPUs, summing to 22 min.", "r²SCAN+rVV10 single point with band energies (14 atoms, 7×7×7 k-mesh, bands at 153 k-points, spin-polarised): 2.9 min on 32 vCPUs (AMD EPYC).", "Together these used 26 vCPU-hours."]}}